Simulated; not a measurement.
{"formula": "BaCaPtO3", "space_group": "C2/m", "property": "refractive index and optical absorption", "method": {"name": "r²SCAN by independent particles, moved to HSE06's gap, without excitons, local fields, phonons or spin–orbit coupling", "program": "dft", "known_error": "In our tests on 54 crystals with direct gaps over 1.2 eV, it missed the refractive index measured below the gap by 3% on average, while Abbe numbers were about a quarter too high, and absorption near the edge was often only half the measured."}, "notes": ["If p, d or f levels of Pt form a band edge, spin–orbit coupling mixes them, which can brighten a weak or forbidden transition, though not one that parity forbids, and can shrink the spread between polarisations.", "The onsets share the error of HSE06's gap. We have no test on such crystals, and in our tests on nine compounds of Pd, Pt or Ir without moments, none an oxide, fluoride or chloride, HSE06 missed the measured gap by 0.3 eV on average, either way.", "Coordinates of k are in the reciprocal axes of the conventional cell.", "The remaining notes are on the crystal's structure and ground state.", "In our tests on compounds of Rh, Ir, Pd, Pt or Au with oxygen or a halogen, the gap in r²SCAN was typically 30 to 50% narrower than HSE06's, which may itself be too wide."], "caution": "Some of these results are doubtful; see the notes after them.", "values": {"refractive_index_at_long_wavelengths": 2.3, "electronic_permittivity": 5.31, "refractive_index_at_589_nm": 2.46, "refractive_index_at_589_nm_by_polarisation": {"along c": 2.36, "perpendicular to the bc plane": 2.41, "along b": 2.59}, "birefringence_at_long_wavelengths": 0.174, "birefringence_at_589_nm": 0.232, "abbe_number": null, "onset_of_direct_absorption_at_1_per_μm_eV": 2.78, "onset_above_band_gap_eV": 0.59, "onset_of_direct_absorption_at_10_per_μm_eV": 3.35, "direct_absorption_at_589_nm_per_μm": 0, "efficiency_of_an_ideal_solar_cell_0.5_μm_thick_by_direct_absorption_percent": 10.9}, "structure": {"cell": {"a": 13.227, "b": 3.959, "c": 7.354, "beta": 105.84}, "sites": [["Ba", "4i", 0.1439, 0, 0.076], ["Ca", "4i", 0.1497, 0, 0.5693], ["Pt", "4i", 0.4977, 0, 0.7336], ["O", "4i", -0.0006, 0, 0.3041], ["O", "4i", 0.335, 0, 0.6466], ["O", "4i", 0.3418, 0, 0.1931]], "relaxed_in": "r²SCAN", "starting_structure": "a calculated one from the Alexandria database"}, "ground_state": {"method": "r²SCAN", "program": "dft", "energy_above_hull_meV_per_atom": 59, "magnetic_order": "none"}, "notes_on_the_results": {"notes": ["Every transition is moved up by 0.88 eV, which makes the least direct gap 2.19 eV, as in HSE06. That is also its band gap.", "The transition across r²SCAN's least direct gap, at the zone-boundary point k = (0.5, 0.5, 0), is weak: its Kane energy 2|p|²/m is 0.12 eV, as a mean over polarisations. The first transition at that point whose mean Kane energy is 1 eV or more lies 0.62 eV higher.", "Direct absorption that is under 1 per μm, but can still matter in a thick piece, begins at the least direct gap of 2.19 eV.", "Some polarisation reaches 1 per μm at 2.25 eV, and at 2.90 eV all of them do, a spread of 0.65 eV. The first polarisation lies perpendicular to the bc plane and the last perpendicular to the ab plane, 76° apart.", "Up to 9 eV, the mean ε₂, smoothed by 0.1 eV, has peaks of 5.4 at 4.1 eV and 8.6 at 7.5 eV.", "The mean index rises by 0.1438 from 656 to 486 nm, for an Abbe number of 10.1, which doesn't count, since the crystal absorbs at or near those wavelengths.", "Sunlight (AM1.5G) offers 10.7 mA/cm² above the band gap of 2.19 eV, of which a film 500 nm thick on a mirror, with no reflection at its front, absorbs 6.3. With only the radiative loss of a perfect absorber with that gap, a film's efficiency would be 10.9%.", "Spin–orbit coupling, which is left out, narrows the least direct gap by 0.23 eV, and may move the onsets by as much. The absorption at 589 nm could then be much stronger."]}, "run_times": {"this_property": ["HSE06 single point (12 atoms, 80 k-points): 20 s on 16 vCPUs (AMD EPYC).", "r²SCAN single point with independent-particle optics, 2 runs (12 atoms, 108 k-points): 18 s (1 k-point for the optics, 47 empty bands) and 9.1 min (69 empty bands, k·p interpolation between the k-points) on 4 vCPUs (AMD EPYC).", "Together these used 43 vCPU-minutes."]}}